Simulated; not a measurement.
{"formula": "CaY2Mg9", "space_group": "R-3m", "property": "relaxed structure and formation energy", "method": {"name": "r²SCAN", "program": "dft", "known_error": "On alloys and other crystals with few anions or none in our tests, it missed measured formation enthalpies by 0.05 eV per atom and volumes by 1.5% on average. Its competing phases and elements may have used any of our builds. Put on one zero, their energies agreed within 0.13 meV per atom in nine of ten, but about one magnetic run in fifty ended in another state."}, "notes": ["A learned potential took the relaxation's first steps, and DFT finished it. No distortion of lower symmetry was looked for, except any that an order of spins or orbitals brings, so the crystal may be unstable against one.", "The hull is built from a list of measured and predicted phases of these elements, in the same method. Most of those were relaxed by a learned potential and then loosely by DFT, which in a few left the potential's cell as it was.", "In our tests the cohesive energies of 22 transition metals missed by 0.4 eV per atom on average, and a compound carries its elements' errors in proportion.", "The states at the Fermi level are averaged over about 0.1 eV.", "A label such as Mg1 counts that element's sites, in the structure's order.", "The formation energy is relative to fcc Ca, hcp Y (ferromagnetic in r²SCAN, unlike the real metal; the moments lower that metal by about 40 meV per Y atom) and hcp Mg.", "Our list of phases has no other structure of this formula, so none was compared."], "caution": "Some of these results are doubtful; see the notes after them.", "values": {"formation_energy_eV_per_atom": -0.072, "energy_above_hull_meV_per_atom": 30, "cohesive_energy_eV_per_atom": 2.22, "band_gap_eV": 0.0, "states_at_fermi_level_per_eV_per_atom": 0.72, "unenhanced_sommerfeld_coefficient_mJ_per_K2_per_mol_of_atoms": 1.71, "density_g_per_cm3": 2.3, "volume_Å3_per_atom": 26.25, "magnetic_order": "ferromagnetic", "kind_of_order_is_decided_in_this_method": false, "net_moment_μB_per_formula_unit": 0.9, "dimensions_of_bonding": 3, "is_polar": false, "nearest_neighbours_Å": {"Mg–Mg": 2.99, "Y–Mg": 3.47, "Ca–Mg": 3.51}, "neighbours": {"Ca": "18 Mg (6 at 3.51 and 12 at 3.94 Å) and 2 Y at 4.30 Å", "Y": "12 Mg (3 at 3.47, 6 at 3.53 and 3 at 3.57 Å), 3 Y at 3.72 Å and 1 Ca at 4.30 Å", "Mg1": "6 Mg at 2.99 Å and 6 Y at 3.57 Å [icosahedron]", "Mg2": "9 Mg (3 at 3.05, 3 at 3.07 and 3 at 3.51 Å) and 3 Ca at 3.51 Å", "Mg3": "7 Mg at 2.99 to 3.09 Å, 3 Y (1 at 3.47 and 2 at 3.53 Å) and 2 Ca at 3.94 Å [icosahedron]"}, "lowest_mixture_of_other_formulas": [{"formula": "Y2Mg7", "space_group": "Cmcm", "share_of_atoms": 0.75, "formation_energy_eV_per_atom": -0.092, "structure_is_by_analogy": true}, {"formula": "CaMg2", "space_group": "P6_3/mmc", "share_of_atoms": 0.25, "formation_energy_eV_per_atom": -0.131, "structure_is_from": "the Materials Project"}], "energy_above_that_mixture_meV_per_atom": 30}, "structure": {"cell": {"a": 6.086, "c": 29.463}, "sites": [["Ca", "3a", 0, 0, 0], ["Y", "6c", 0, 0, 0.1461], ["Mg", "3b", 0, 0, 0.5], ["Mg", "6c", 0, 0, 0.3344], ["Mg", "18h", 0.1642, 0.8358, 0.2483]], "relaxed_in": "r²SCAN", "before_relaxation": {"source": "a calculated one from the Alexandria database", "space_group": "R-3m", "cell": {"a": 6.094, "c": 29.508}, "sites": [["Ca", "3a", 0, 0, 0], ["Y", "6c", 0, 0, 0.1464], ["Mg", "3b", 0, 0, 0.5], ["Mg", "6c", 0, 0, 0.3344], ["Mg", "18h", 0.164, 0.836, 0.2479]]}}, "notes_on_the_results": {"notes": ["The magnetic order is undecided, since the lowest states are too close to rank with confidence. DFT often gives a metal weak moments that the real one lacks, so this one's may not be real."]}, "run_times": {"relaxation_and_ground_state": ["The learned potential PET-MAD, first guess at the structure, which DFT may not use (12 atoms): 8 s on 4 vCPUs (AMD EPYC).", "r²SCAN single point, 8 runs (12 atoms): from 8 s (108 k-points, light settings) to 24 s (108 k-points, spin-polarised, light settings) on 4 vCPUs (AMD EPYC), summing to 2.2 min.", "r²SCAN single point, 9 runs (spin-polarised): from 11 s (24 atoms, 64 k-points, light settings) to 31 s (24 atoms, 128 k-points) on 16 vCPUs (AMD EPYC), summing to 2.7 min.", "r²SCAN relaxation, 2 runs (12 atoms, 108 k-points, spin-polarised, 4 steps): 14 to 18 s each on 16 vCPUs (AMD EPYC).", "r²SCAN single point with band energies (12 atoms, 256 k-points, bands at 98 k-points, spin-polarised): 23 s on 16 vCPUs (AMD EPYC).", "Together these used 68 vCPU-minutes."]}}